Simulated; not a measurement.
{"formula": "Zr(BH4)4", "space_group": "P-43m", "property": "Bader charges", "method": {"name": "r²SCAN+rVV10, with Bader's analysis of the density", "program": "our DFT code", "known_error": "In our tests on over 100 crystals, our DFT code's and VASP's mean charges of an element differed by 0.01 e in the median, and by about 0.3 e at most, in perchlorates, where our DFT code's match a calculation with all the electrons."}, "notes": ["A Bader charge is not an oxidation state: in a salt it's usually smaller, and in an alloy it also counts how the atoms share the space.", "Our own script averages the atoms' charges, and gives any maximum of the density on a bond between two like atoms of a non-metal or metalloid to those atoms.", "The remaining notes are on the crystal's structure and ground state.", "In a crystal of molecules, the gap in r²SCAN+rVV10 was typically 35 to 45% narrower than by G₀W₀ in our tests."], "structure": {"cell": {"a": 5.767}, "sites": [["Zr", "1a", 0, 0, 0], ["B", "4e", 0.2307, 0.2307, 0.2307], ["H", "4e", 0.3495, 0.3495, 0.3495], ["H", "12i", 0.2617, 0.2617, 0.0192]], "relaxed_in": "r²SCAN+rVV10", "starting_structure": "a measured one from the Crystallography Open Database"}, "values": {"mean_charges_e": {"Zr": 2.29, "B": 1.76, "H": -0.58}, "mean_basin_volumes_Å3": {"Zr": 11.2, "B": 4.0, "H": 10.3}}, "ground_state": {"method": "r²SCAN+rVV10", "program": "our DFT code", "energy_above_hull_meV_per_atom": 0, "magnetic_order": "none"}, "run_times": {"this_property": ["Our DFT code, r²SCAN+rVV10 single point with Bader charges (21 atoms, 256 k-points): 19 s on 4 vCPUs (AMD EPYC)."]}}